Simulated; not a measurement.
{"formula": "Ta2Si", "space_group": "Pnma", "property": "electric field gradients and quadrupole couplings", "method": {"name": "r²SCAN", "program": "dft", "known_error": "In our tests on 74 crystals, 83 quadrupole couplings of various elements lay typically 10% from the measured ones, and within 25% four times in five, though small ones can be far off."}, "notes": ["The gradients are for atoms at rest. Vzz is the tensor's principal value of largest size. A coupling is the size of eQVzz/h, for the isotope's tabulated quadrupole moment Q (Stone, IAEA, INDC(NDS)-0833, 2021). A site's number counts its element's sites in the structure's order.", "Spin–orbit coupling is left out, which can move the gradients at and beside Ta. In our tests it moved some heavy elements' by next to nothing, and Bi's in Bi₂Se₃ by over half."], "caution": "Some of these results are doubtful; see the notes after them.", "values": {"sites": {"Ta1": {"Vzz_1e21_V_per_m2": 6.06, "asymmetry": 0.84, "Vzz_axis": "at 64° to its shortest bond (to Si)", "isotope": "181Ta", "quadrupole_coupling_size_MHz": 464, "highest_NQR_line_MHz": 91.9}, "Ta2": {"Vzz_1e21_V_per_m2": -14.0, "asymmetry": 0.2, "Vzz_axis": "at 83° to its shortest bond (to Si)", "isotope": "181Ta", "quadrupole_coupling_size_MHz": 1071, "highest_NQR_line_MHz": 229}, "Si": {"Vzz_1e21_V_per_m2": -2.24, "asymmetry": 0.81}}}, "structure": {"cell": {"a": 6.729, "b": 3.488, "c": 8.297}, "sites": [["Ta", "4c", 0.039, 0.25, 0.1689], ["Ta", "4c", 0.1404, 0.25, 0.5628], ["Si", "4c", 0.2528, 0.25, 0.8582]], "relaxed_in": "r²SCAN", "starting_structure": "a calculated one from the Open Quantum Materials Database"}, "ground_state": {"method": "r²SCAN", "program": "dft", "energy_above_hull_meV_per_atom": 29, "magnetic_order": "none"}, "notes_on_the_results": {"notes": ["By Löwdin's projections, Ta1's d orbitals hold 4.11 electrons, and dxy + dx²−y² − (dxz + dyz)/2 − dz² is +0.07, with z along the axis of Vzz; Ta2's d orbitals hold 4.26 electrons, and dxy + dx²−y² − (dxz + dyz)/2 − dz² is −0.07, with z along the axis of Vzz. These counts move charge from anions to cations, so they compare only between sites with like neighbours, and to about 0.03 electron. A positive imbalance makes Vzz more positive, but uneven p orbitals, which aren't counted, often outweigh it.", "At Si, a coarser mesh of k-points may change the gradient by up to a quarter, or by 0.04 × 10²¹ V/m² where it is small.", "Where the asymmetry is near 1, Vzz's sign and axis say little.", "The remaining notes are on the crystal's structure and ground state.", "The crystal lies 29 meV per atom above another structure of this formula, one from the Materials Project in space group I4/mcm."]}, "run_times": {"this_property": ["r²SCAN single point with electric field gradients (12 atoms, 980 k-points): 12 s on 16 vCPUs (AMD EPYC).", "r²SCAN single point with electric field gradients (12 atoms, 420 k-points): 20 s on 4 vCPUs (AMD EPYC).", "r²SCAN single point (12 atoms, 420 k-points): 28 s on 4 vCPUs (AMD EPYC).", "Together these used 6.4 vCPU-minutes."]}}